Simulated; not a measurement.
{"formula": "Er2Te5O13", "space_group": "P-1", "property": "one free layer's structure and bands, and the energy to peel it off the crystal", "method": {"name": "r²SCAN+rVV10, with HSE06 for the gap that is marked so", "program": "our DFT code", "known_error": "In our tests its exfoliation energies lay within the wide scatter of measurements for three crystals and 35% under the one measurement for a fourth, the gaps of 11 monolayers were on average a fifth narrower than tunnelling spectra give on a substrate (which itself narrows them), and the ionisation energies of three dichalcogenides were within 0.15 eV of the usual values on a substrate, so that with the narrow gaps their affinities came out 0.4 to 0.6 eV too large, while wide-gap BN's ionisation energy was 1.5 eV too small. Those tests were all without HSE06."}, "notes": ["Here k is in the reciprocal vectors of the layer's cell.", "The band edges leave out the 4f levels of Er, which may really lie in the gap and set the ionisation energy or the affinity.", "The layer's values leave out spin–orbit coupling, which can narrow a gap by several tenths of an eV, and move its edges, where they have Te states.", "The shortest contact between the crystal's layers is Te–O.", "The layer was relaxed with about 14 Å of vacuum between its images, keeping its symmetry, and wasn't tested for distortions or unstable vibrations. Its cell is converged to about 0.3% by its stress, with any steps made between relaxations in fixed cells.", "The space group and the ground state are the bulk crystal's, as are the sizes of the errors in the later notes, though their warnings about the method hold for the layer too.", "The remaining notes are on the crystal's structure and ground state.", "Er is calculated as trivalent, with its 4f electrons held in the core, so their moment and levels are left out. Its PAW file is pslibrary's, regenerated with an added f projector that was set by agreement with VASP.", "The gap in r²SCAN+rVV10 is usually too narrow, but the 4f levels that are left out, above all Pr's and Tb's, can really lie inside a wide gap, and make the real one narrower still.", "The ground state's values with spin–orbit coupling are our DFT code's without it, plus the changes that VASP finds in r²SCAN, since our DFT code can't add it with our PAW files that hold 4f electrons in the core."], "caution": "Some of these results are doubtful; see the notes after them.", "values": {"exfoliation_energy_meV_per_Å2": 48.7, "exfoliation_energy_meV_per_atom": 69, "layer_band_gap_eV": 3.56, "layer_gap_is_direct": null, "layer_least_direct_gap_eV": 3.6, "layer_least_direct_gap_at": "k = (0.5, 0)", "layer_band_gap_hse06_eV": 4.35, "layer_ionisation_energy_eV": 5.82, "layer_electron_affinity_eV": 2.26, "layer_magnetic_order_without_4f_moments": "none", "layer_thickness_between_outermost_nuclei_Å": 10.73, "layer_strain_when_freed_percent": {"least": -0.2, "greatest": 0.6}, "layer_spacing_in_the_crystal_Å": 10.42, "shortest_contact_between_layers_Å": 2.7}, "structure": {"free_layer": {"layer_group_in_its_standard_setting": "p-1", "cell": {"a": 6.901, "b": 8.534, "gamma": 104.8}, "columns": ["element", "x", "y", "height_Å"], "atoms": [["Er", 0.0226, 0.7653, -2.527], ["Er", 0.565, 0.965, -1.905], ["Er", 0.435, 0.035, 1.905], ["Er", 0.9774, 0.2346, 2.527], ["Te", 0.7605, 0.8745, -5.366], ["Te", 0.8762, 0.3005, -3.742], ["Te", 0.4626, 0.5863, -3.121], ["Te", 0.1355, 0.1491, -1.102], ["Te", 0.7121, 0.3799, -0.29], ["Te", 0.2879, 0.6201, 0.29], ["Te", 0.8645, 0.8509, 1.102], ["Te", 0.5374, 0.4137, 3.121], ["Te", 0.1238, 0.6995, 3.742], ["Te", 0.2395, 0.1255, 5.366], ["O", 0.5784, 0.6735, -5.013], ["O", 0.9898, 0.8463, -4.582], ["O", 0.6878, 0.004, -4.051], ["O", 0.9602, 0.5125, -3.165], ["O", 0.3368, 0.7545, -2.985], ["O", 0.087, 0.2269, -2.929], ["O", 0.6856, 0.2337, -2.4], ["O", 0.6905, 0.7199, -2.312], ["O", 0.2536, 0.0008, -1.937], ["O", 0.3574, 0.5085, -1.266], ["O", 0.8857, 0.9882, -1.11], ["O", 0.0639, 0.681, -0.397], ["O", 0.5324, 0.1736, -0.011], ["O", 0.4676, 0.8264, 0.011], ["O", 0.9361, 0.319, 0.397], ["O", 0.1143, 0.0118, 1.11], ["O", 0.6426, 0.4915, 1.266], ["O", 0.7464, 0.9992, 1.937], ["O", 0.3095, 0.2801, 2.312], ["O", 0.3144, 0.7663, 2.4], ["O", 0.913, 0.7731, 2.929], ["O", 0.6632, 0.2455, 2.985], ["O", 0.0398, 0.4875, 3.165], ["O", 0.3122, 0.996, 4.051], ["O", 0.0102, 0.1537, 4.582], ["O", 0.4216, 0.3265, 5.013]], "relaxed_in": "r²SCAN+rVV10"}, "bulk_crystal": {"cell": {"a": 6.874, "b": 8.55, "c": 10.442, "alpha": 88.67, "beta": 86.64, "gamma": 74.93}, "sites": [["Er", "2i", 0.0021, 0.2643, 0.2631], ["Er", "2i", 0.448, 0.4707, 0.32], ["Te", "2i", 0.1259, 0.3473, 0.6058], ["Te", "2i", 0.1571, 0.8056, 0.1357], ["Te", "2i", 0.2731, 0.3956, 0.9812], ["Te", "2i", 0.2916, 0.8805, 0.4705], ["Te", "2i", 0.4343, 0.9046, 0.8033], ["O", "2i", 0.0437, 0.3506, 0.0644], ["O", "2i", 0.059, 0.8197, 0.534], ["O", "2i", 0.0632, 0.0179, 0.1931], ["O", "2i", 0.0634, 0.268, 0.7804], ["O", "2i", 0.1242, 0.4907, 0.3948], ["O", "2i", 0.2355, 0.4973, 0.6843], ["O", "2i", 0.3115, 0.7345, 0.7904], ["O", "2i", 0.3335, 0.7397, 0.2692], ["O", "2i", 0.3309, 0.225, 0.2781], ["O", "2i", 0.3365, 0.5137, 0.1153], ["O", "2i", 0.3431, 0.9846, 0.624], ["O", "2i", 0.4664, 0.672, 0.4975], ["O", "2i", 0.4597, 0.1923, 0.0172]], "relaxed_in": "r²SCAN+rVV10", "starting_structure": "a measured one from the Crystallography Open Database"}}, "ground_state": {"method": "r²SCAN+rVV10", "program": "our DFT code", "energy_above_hull_meV_per_atom": 5, "magnetic_order_without_4f_moments": "none"}, "notes_on_the_results": {"notes": ["The layer's gap comes out indirect, with its valence top at k = (0.5, 0) and its conduction bottom at a point near k = (0.07, −0.25), but by under 0.1 eV, too little for the method to settle.", "In HSE06, by our DFT code, at the same positions and without spin–orbit coupling, the layer's gap is 4.35 eV, direct or nearly so. The crystal's gap in HSE06 is 4.16 eV."]}, "run_times": {"this_property": ["Our DFT code, r²SCAN+rVV10 single point, 11 runs (40 atoms): from 13 s to 27 s (both of those: 36 k-points) on 16 vCPUs, summing to 3.6 min.", "Our DFT code, r²SCAN+rVV10 relaxation in a fixed cell, 5 runs (40 atoms, 12 k-points, cell with vacuum): from 33 s to 46 s (both of those: 10 steps) on 16 vCPUs (AMD EPYC), summing to 3.4 min.", "Our DFT code, r²SCAN+rVV10 single point with band energies, 3 runs (40 atoms, 12 k-points, cell with vacuum): from 43 s (bands at 30 k-points) to 58 s (bands at 55 k-points) on 16 vCPUs (AMD EPYC), summing to 2.5 min.", "Our DFT code, HSE06 single point with band energies (40 atoms, 6 k-points, bands at 2 k-points, cell with vacuum): 30 min on 32 vCPUs (Intel Xeon).", "Our DFT code, HSE06 single point with band energies (40 atoms, 12 k-points, bands at 5 k-points): 8.9 min on 16 vCPUs (AMD EPYC).", "Together these used 21 vCPU-hours."]}}